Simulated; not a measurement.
{"film": "amorphous SnO₂", "guest": "Ge", "charge": "+4", "method": "Plane-wave PAW DFT in our DFT code, at Γ, in fixed periodic cells with one added atom of the guest. Many starts were proposed by a learned potential, and r²SCAN found every structure here, with a cutoff of 330 eV, coarse grids and a held total spin. Energies are single points at those structures, with a free spin and the program's search for lower electronic states, in r²SCAN, r²SCAN+rVV10 and PBEsol at 570 eV, and in HSE06 and DD-PBE0 at 510 eV. (The cutoffs are smooth, and the program's warnings quote their upper ends, 10% higher.) Another method may prefer another site, spin or path than r²SCAN's. DD-PBE0 is PBE0 with 1/ε∞ of exact exchange, here 0.23. A full shell with a wide gap was tested for a magnetic state only in r²SCAN. There is no spin–orbit coupling, and no thermal or zero-point term. A cell's highest filled and lowest empty Kohn–Sham levels are given where they lie at the guest, shifted for its images, which can put them outside the gap.", "cells": "The film is modelled by 6 periodic cells, with no surface, which were chosen from 8 for a low energy and a wide gap. First the learned potential PET-MAD-S 1.6 quenched them from the melt at a median rate of about 60 K/ps, with springs to keep hot anions from pairing. r²SCAN, in an earlier build of our DFT code, then aged each by keeping whichever of over 100 local disturbances lowered it, and r²SCAN+rVV10 relaxed it to zero stress. This record uses 2 of them.", "check_against_measurements": "This film and charge haven't been checked. In the method's main check, which it missed, singly charged ions' barriers in SiO₂ and As₂Se₃ were about a quarter too low. Six looser comparisons were from 56% too low to 31% too high, and four disputed or doubtful measurements were missed by factors of 2 to 9.", "known_errors": "Cells' barriers scatter by a median 21% of their mean. A missed chain leaves a barrier too high, and a missed site too low. Searched twice as hard from another seed, 11 barriers under 2.8 eV moved by a mean of 7% (37% at worst). Higher ones are usually too high: 11 moved by a mean of 12% (39% at worst), mostly downwards. The RPA, at r²SCAN's structures, differed from 113 full shells' barriers by a mean of 4%, and VASP's r²SCAN from 14 barriers by 1%. In cells four times as large, 9 barriers at charge +1 moved by a mean of 1.4%, and 3 other saddles weren't found again. Real films have rarer and deeper traps, and other defects, than a few small cells do.", "film_alone": {"atoms_in_a_cell": {"O": 70, "Sn": 35}, "density_g_per_cm3": 6.86, "r²SCAN_permittivity_at_Γ_as_a_median_of_three_cells": {"static": 14.66, "optical": 4.26}, "gap_at_Γ_eV": {"r²SCAN": 1.22, "r²SCAN+rVV10": 1.19, "PBEsol": 0.62, "HSE06": 2.26, "DD-PBE0": 2.8}}, "definitions": "A cell's barrier is the highest top on the lowest chain of hops found that takes the guest from its lowest site to a site at least 10 Å away, and counts from the lowest site. The search, in r²SCAN, pulled the guest from the low sites in many directions, ran elastic bands between some of them, converged the saddles that mattered, and relaxed to both sides of each. The other methods were run only at the first site and r²SCAN's one or two highest tops, so they can miss their own highest. It's that atom's own barrier, with no field and no other defect. The charge is the whole cell's, and the barrier has no correction for its images. The film's strain energy is that of its atoms as they stand, with the guest taken away, over the untouched film. Its lasting change compares the last site with the first, each emptied and relaxed. Two of the film's atoms count as bonded up to 0.33 Å over their covalent radii's sum, unless both are Si, Ge, B or P and they share two or more N, O or C neighbours. A bond is listed as broken or made only if their distance also changes by over 0.5 Å, and a metal's contacts with metals, Si or Ge aren't listed.", "this_charge's_mean_energy_over_the_stablest_at_mid-gap_eV": {"r²SCAN": 0.0, "HSE06": 0.0}, "methods_spread_percent_of_r²SCAN's": 4, "methods_agree_on_the_cells'_order": true, "rates": {"about": "log₁₀ of the rate a second of such a move, from each method's mean barrier, with an assumed prefactor of 10¹³ a second, no field, and the film and the charge unchanged. An error of 0.2 eV is 1.5 powers of ten at 400 °C.", "100 °C": {"r²SCAN": -38.7, "r²SCAN+rVV10": -38.9, "PBEsol": -36.6, "HSE06": -38.3, "DD-PBE0": -38.3, "r²SCAN's_slowest_and_fastest_cells": [-44.2, -33.2]}, "400 °C": {"r²SCAN": -15.7, "r²SCAN+rVV10": -15.7, "PBEsol": -14.5, "HSE06": -15.5, "DD-PBE0": -15.5, "r²SCAN's_slowest_and_fastest_cells": [-18.7, -12.6]}}, "by_cell": {"cell 1": {"search": "23 paths that a learned potential proposed, 1011 pulls and 19 bands met 708 sites and 173 converged saddles, in 51,536 force calls, of which the last 4,236 gained little or nothing. It had gone on from a lower site that was found after it first ended.", "r²SCAN": {"lowest_site": {"film's_bonds_changed": {"broken": {"Sn–O": 33}, "made": {"Sn–O": 32}}, "neighbours_Å": "O 1.74, O 1.79, O 1.86, O 1.88, O 1.97", "guest's_Bader_charge_e": 2.52, "cell's_moment_μB": 0, "film's_strain_energy_eV": 5.4, "atoms_within_3.6_Å_of_the_guest_xyz": "O -1.00 1.05 0.96; O 0.98 -1.07 1.05; O -0.33 0.27 -1.81; O 1.51 1.04 -0.41; O -0.97 -1.70 -0.21; Sn 0.86 2.06 -2.02; Sn 0.73 -2.96 -0.15; O 1.65 1.91 1.98; Sn 0.01 -1.71 2.72; Sn -2.34 -0.08 -2.20; O -0.73 2.94 -1.08; O 1.49 -2.10 -1.93; Sn -0.33 2.13 2.48; O -3.15 0.81 -0.58; O -0.20 0.19 3.45; Sn 3.17 1.49 0.70"}, "highest_top": {"distance_from_the_lowest_site_Å": 7.1, "film's_bonds_changed_since_then": {"broken": {"Sn–O": 16}, "made": {"Sn–O": 17}}, "neighbours_Å": "O 1.76, O 1.83, O 1.86, O 1.86, O 2.19", "guest's_Bader_charge_e": 2.5, "cell's_moment_μB": 0, "film's_strain_energy_eV": 7.07, "atoms_within_3.6_Å_of_the_guest_xyz": "O -1.32 0.60 -1.00; O -0.89 -0.18 1.58; O 0.62 -1.29 -1.19; O 1.76 0.30 0.52; O 0.02 2.07 0.71; O 0.65 -2.13 1.29; O 1.23 0.89 -2.15; O -2.32 -1.66 0.07; Sn 1.27 1.35 2.24; Sn 2.62 -0.48 -1.26; Sn -1.27 -2.37 1.64; Sn -0.81 0.85 -3.03; Sn -1.95 2.70 -0.28; Sn -0.34 -2.49 -2.56"}, "hops": [{"top_eV": 2.71, "neighbours_at_the_top_Å": "O 1.82, O 1.86, O 1.87, O 1.89, O 2.04, O 2.35", "next_site_eV": 0.3, "neighbours_there_Å": "O 1.80, O 1.80, O 1.84, O 1.89, O 1.90", "guest_moves_Å": 4.3, "film's_largest_move_Å": 2.0, "lesser_sites_passed": 7}, {"top_eV": 2.44, "neighbours_at_the_top_Å": "O 1.76, O 1.77, O 1.84, O 1.87, O 2.21", "next_site_eV": 1.51, "neighbours_there_Å": "O 1.73, O 1.76, O 1.81, O 1.96, O 1.97", "guest_moves_Å": 0.7, "film's_largest_move_Å": 1.6, "lesser_sites_passed": 5}, {"neighbours_at_the_top_Å": "O 1.76, O 1.83, O 1.86, O 1.86, O 2.19", "next_site_eV": 1.49, "neighbours_there_Å": "O 1.85, O 1.87, O 1.88, O 1.89, O 1.95, O 2.08", "guest_moves_Å": 3.5, "film's_largest_move_Å": 2.0, "lesser_sites_passed": 8}, {"top_eV": 2.93, "neighbours_at_the_top_Å": "O 1.75, O 1.79, O 1.80, O 1.84, O 2.44", "next_site_eV": 1.27, "neighbours_there_Å": "O 1.80, O 1.80, O 1.86, O 1.87, O 1.96", "guest_moves_Å": 2.4, "film's_largest_move_Å": 2.1, "lesser_sites_passed": 5}, {"top_eV": 3.18, "neighbours_at_the_top_Å": "O 1.81, O 1.81, O 1.83, O 1.93, O 2.23", "next_site_eV": 2.01, "neighbours_there_Å": "O 1.83, O 1.85, O 1.86, O 1.88, O 1.89", "guest_moves_Å": 1.2, "film's_largest_move_Å": 1.1}, {"top_eV": 3.3, "neighbours_at_the_top_Å": "O 1.78, O 1.80, O 1.84, O 1.90, O 2.09, O 2.40", "next_site_eV": 2.98, "neighbours_there_Å": "O 1.76, O 1.78, O 1.83, O 1.85, O 2.04", "guest_moves_Å": 1.8, "film's_largest_move_Å": 0.8, "lesser_sites_passed": 1}], "film's_bonds_changed_at_the_end": {"broken": {"Sn–O": 19}, "made": {"Sn–O": 19}}, "lasting_change_in_the_film_eV": 1.14}}, "cell 2": {"search": "5 paths that a learned potential proposed, 290 pulls and 18 bands met 277 sites and 34 converged saddles, in 18,302 force calls, of which the last 299 gained little or nothing.", "r²SCAN": {"first_site": {"film's_bonds_changed": {"broken": {"Sn–O": 29}, "made": {"Sn–O": 25}}, "neighbours_Å": "O 1.78, O 1.79, O 1.80, O 1.82, O 2.11", "guest's_Bader_charge_e": 2.54, "cell's_moment_μB": 0, "film's_strain_energy_eV": 5.44, "atoms_within_3.6_Å_of_the_guest_xyz": "O -0.27 0.55 -1.68; O -0.11 -1.76 0.34; O -1.28 0.79 0.98; O 1.29 0.93 0.89; O 1.74 -0.63 -1.00; O -2.52 -0.46 -1.04; Sn 1.21 -2.54 -1.18; Sn 3.13 0.01 0.35; Sn -1.82 2.68 0.28; Sn 1.31 0.48 -3.08; Sn 1.18 2.54 2.08; Sn -2.17 0.45 -2.73; O 2.58 -1.17 2.09; O -0.12 3.46 -0.68; Sn -1.58 -2.97 1.24; Sn -3.12 0.06 1.78"}, "highest_top": {"distance_from_the_lowest_site_Å": 6.1, "film's_bonds_changed_since_then": {"broken": {"Sn–O": 24}, "made": {"Sn–O": 22}}, "neighbours_Å": "O 1.68, O 1.76, O 1.78, O 2.29, O 2.35", "guest's_Bader_charge_e": 2.42, "cell's_moment_μB": 0, "film's_strain_energy_eV": 8.02, "atoms_within_3.6_Å_of_the_guest_xyz": "O -1.67 -0.02 -0.19; O 0.98 -1.38 0.48; O 0.73 1.55 -0.48; O 0.06 1.18 1.97; O 0.21 -0.30 -2.32; O 2.70 -0.43 -1.18; Sn 1.72 1.03 -2.25; O -0.78 -2.01 2.32; Sn 1.28 2.65 1.28; Sn 3.06 -0.64 0.80; Sn -2.92 0.62 1.33; O 2.90 1.32 1.04; Sn 0.26 -3.36 0.92; O -1.60 2.08 -2.34"}, "hops": [{"top_eV": 3.59, "top_is": "the highest point of a pull or a band, as no saddle converged", "neighbours_at_the_top_Å": "O 1.81, O 1.82, O 1.86, O 1.99, O 2.21, O 2.23", "next_site_eV": 0.3, "neighbours_there_Å": "O 1.80, O 1.80, O 1.85, O 1.87, O 2.01", "guest_moves_Å": 0.9, "film's_largest_move_Å": 1.8, "lesser_sites_passed": 2}, {"top_eV": 3.9, "top_is": "the highest point of a pull or a band, as no saddle converged", "neighbours_at_the_top_Å": "O 1.75, O 1.79, O 1.95, O 1.95, O 2.33, O 2.38", "next_site_eV": 1.72, "neighbours_there_Å": "O 1.80, O 1.83, O 1.83, O 1.85, O 1.87", "guest_moves_Å": 1.1, "film's_largest_move_Å": 1.7}, {"top_eV": 3.88, "top_is": "the highest point of a pull or a band, as no saddle converged", "neighbours_at_the_top_Å": "O 1.73, O 1.83, O 1.83, O 1.84, O 1.88", "next_site_eV": 1.77, "neighbours_there_Å": "O 1.79, O 1.80, O 1.80, O 1.81, O 2.02", "guest_moves_Å": 1.1, "film's_largest_move_Å": 1.4, "lesser_sites_passed": 3}, {"top_eV": 4.23, "neighbours_at_the_top_Å": "O 1.74, O 1.81, O 1.81, O 1.94, O 2.21", "next_site_eV": 2.1, "neighbours_there_Å": "O 1.79, O 1.80, O 1.81, O 1.82, O 1.93", "guest_moves_Å": 3.6, "film's_largest_move_Å": 1.4, "lesser_sites_passed": 3}, {"neighbours_at_the_top_Å": "O 1.68, O 1.76, O 1.78, O 2.29, O 2.35", "next_site_eV": 0.93, "neighbours_there_Å": "O 1.78, O 1.83, O 1.87, O 1.89, O 1.98", "guest_moves_Å": 2.6, "film's_largest_move_Å": 2.3, "lesser_sites_passed": 5}, {"top_eV": 3.06, "neighbours_at_the_top_Å": "O 1.76, O 1.80, O 1.85, O 1.86, O 2.23", "next_site_eV": 2.92, "neighbours_there_Å": "O 1.77, O 1.85, O 1.86, O 1.88, O 1.90", "guest_moves_Å": 3.4, "film's_largest_move_Å": 1.8, "lesser_sites_passed": 4}], "film's_bonds_changed_at_the_end": {"broken": {"Sn–O": 33}, "made": {"Sn–O": 34}}, "lasting_change_in_the_film_eV": 0.17}}}, "doubts": ["Some of these results are doubtful; see the notes after them."], "notes_on_the_results": {"doubts": ["In cell 1 the guest leaves the film damaged, so a lower way probably exists, which may be a collective one.", "At the lowest site in cell 2, in PBEsol, an electron lies in the film, away from the guest.", "The search in cell 2 was still finding lower chains or sites near its end."]}, "run_times": ["further relaxations at one charge, in r²SCAN at the searches' cutoff, in our DFT code, 2 runs (106 atoms): 71 to 84 s each on one H100.", "a stretch of the search for hops, in r²SCAN at the searches' cutoff, in our DFT code, 10 runs (106 atoms): 339 to 1,916 s each on one H100.", "searches for saddles and their ends with a learned potential, and not DFT, 8 runs (106 atoms): 232 to 667 s each on one shared H100.", "saddles from proposed paths, in r²SCAN at the searches' cutoff, in our DFT code, 4 runs (106 atoms): 88 to 268 s each on one H100.", "relaxations of the film with the guest taken out, in r²SCAN at the searches' cutoff, in our DFT code, 4 runs (105 atoms): 139 to 644 s each on 4 vCPUs (AMD EPYC 9755).", "single points in r²SCAN, with the search for lower states, in our DFT code, 10 runs (105 to 106 atoms): 85 to 782 s each on 8 vCPUs (AMD EPYC 9755).", "single points in r²SCAN, then r²SCAN+rVV10, then PBEsol, with the search for lower states, in our DFT code, 6 runs (106 atoms): 137 to 268 s each on 8 vCPUs (AMD EPYC 9755).", "single points in HSE06, then DD-PBE0, with the search for lower states, in our DFT code, 6 runs (106 atoms): 27 to 32 s each on one H100."]}